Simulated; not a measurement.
{"formula": "TiNi3", "space_group": "P6_3/mmc", "property": "relaxed structure and ground state", "method": {"name": "LAK", "program": "VASP 6.6.1", "in_general": "The crystal is relaxed with density functional theory in VASP, a plane-wave PAW code, using LAK, a meta-GGA functional, with spin. DFT starts from a learned potential's guess (PET-MAD or PET-OMat) where that lies near the starting structure, and from the starting structure too where the guess goes far. A few collinear magnetic orders are tried wherever a moment survives, and the relaxation keeps the starting symmetry unless such an order lowers it. All this is at 0 K, for perfectly ordered crystals, without zero-point energy, spin–orbit coupling, a Hubbard U or long-range dispersion forces. VASP gives the energies, forces and stresses, and our own optimiser moves the atoms and the cell, with the stress corrected for the finite cutoff."}, "values": {"volume_Å3_per_atom": 11.94, "density_g_per_cm3": 7.79, "formation_energy_eV_per_atom": -0.344, "band_gap_eV": 0.0, "magnetic_order": "none"}, "structure": {"cell": {"a": 5.138, "c": 8.355}, "sites": [["Ti", "2a", 0, 0, 0], ["Ti", "2c", "1/3", "2/3", 0.25], ["Ni", "6g", 0.5, 0, 0], ["Ni", "6h", 0.828, 0.656, 0.25]], "relaxed_in": "LAK", "starting_structure": "a measured one from the Crystallography Open Database", "before_relaxation": {"space_group": "P6_3/mmc", "cell": {"a": 5.096, "c": 8.304}, "sites": [["Ti", "2a", 0, 0, 0], ["Ti", "2c", "1/3", "2/3", 0.25], ["Ni", "6g", 0.5, 0, 0], ["Ni", "6h", 0.8334, 0.6668, 0.25]]}}, "measured": ["Measured at an unlisted temperature: a = 5.096 Å and c = 8.304 Å (Zeitschrift für Kristallographie 101, 78, 1939; COD 1010452). Cells that old were often given in kX units, and so may be 0.2% too short. The relaxed volume is 2.3% larger. In the measured cell, the relaxed fractional coordinates put every atom within 0.05 Å of its measured place."], "notes_on_the_results": {"notes": ["Relaxed TiNi₃: space group P6_3/mmc, 16 atoms in the primitive cell, 11.94 Å³ per atom, 7.79 g/cm³", "Neighbours: Ti1 has 12 Ni (6 at 2.57 and 6 at 2.59 Å) [cuboctahedron]. Ti2 has 12 Ni (6 at 2.56 and 6 at 2.57 Å) [anticuboctahedron]. Ni1 has 8 Ni (4 at 2.55 and 4 at 2.57 Å) and 4 Ti (2 at 2.56 and 2 at 2.57 Å) [cuboctahedron]. Ni2 has 8 Ni (2 at 2.49, 4 at 2.55 and 2 at 2.65 Å) and 4 Ti (2 at 2.57 and 2 at 2.59 Å) [anticuboctahedron]. The shortest Ti–Ti distance is 3.63 Å.", "Formation energy: −0.344 eV per atom, from ω-Ti (space group P6/mmm, ferrimagnetic in LAK, unlike the real metal; LAK puts this form 16 meV per atom lower than hcp Ti) and ferromagnetic fcc Ni (space group Fm-3m).", "Magnetism: no moments. No lower state came from starting with parallel spins.", "Band gap (LAK): none, as the valence and conduction bands overlap, by at least 0.46 eV. The density of states at the Fermi level, averaged over about 0.1 eV, is 0.16 per eV per atom."]}, "run_times": {"this_calculation": ["VASP, LAK single point, 3 runs (16 atoms, light settings): from 8.6 min (48 k-points, spin-polarised) to 18 min (144 k-points, spin-polarised) on 4 vCPUs (AMD EPYC), summing to 39 min.", "VASP, LAK single point (16 atoms, 320 k-points): 9.5 min on 16 vCPUs (Intel Xeon).", "The learned potential PET-OMat, finite-difference Hessian to precondition DFT's relaxation, 2 runs (16 atoms): 9 to 10 s each on 4 vCPUs.", "VASP, LAK relaxation, 2 runs (16 atoms, 4 steps): 23 min (320 k-points) and 29 min (144 k-points) on 16 vCPUs.", "VASP, LAK single point with band energies (16 atoms, 320 k-points, bands at 294 k-points): 34 min on 16 vCPUs (Intel Xeon).", "Together these used 28 vCPU-hours."]}}